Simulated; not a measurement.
{"formula": "Rb3Mg2SnCl9", "space_group": "P-3m1", "property": "electric field gradients and quadrupole couplings", "method": {"name": "r²SCAN+rVV10", "program": "dft", "known_error": "In our tests on 74 crystals, 83 quadrupole couplings of various elements lay typically 10% from the measured ones, and within 25% four times in five, though small ones can be far off."}, "notes": ["The gradients are for atoms at rest. Vzz is the tensor's principal value of largest size. A coupling is the size of eQVzz/h, for the isotope's tabulated quadrupole moment Q (Stone, IAEA, INDC(NDS)-0833, 2021). A site's number counts its element's sites in the structure's order.", "Spin–orbit coupling is left out, which can move the gradients at and beside Sn. In our tests it moved some heavy elements' by next to nothing, and Bi's in Bi₂Se₃ by over half.", "The remaining notes are on the crystal's structure and ground state.", "The gap of a halide in r²SCAN+rVV10 is typically 25 to 35% too narrow, by our tests."], "structure": {"cell": {"a": 7.248, "c": 8.997}, "sites": [["Rb", "1a", 0, 0, 0], ["Rb", "2d", "1/3", "2/3", 0.3273], ["Mg", "2d", "1/3", "2/3", 0.8475], ["Sn", "1b", 0, 0, 0.5], ["Cl", "3e", 0.5, 0, 0], ["Cl", "6i", 0.1748, 0.8252, 0.6842]], "relaxed_in": "r²SCAN+rVV10", "starting_structure": "a calculated one from the Alexandria database"}, "values": {"sites": {"Rb1": {"Vzz_1e21_V_per_m2": 0.036, "asymmetry": 0.0, "isotope": "87Rb", "quadrupole_coupling_size_MHz": 0.116, "highest_NQR_line_MHz": 0.058}, "Rb2": {"Vzz_1e21_V_per_m2": 0.3, "asymmetry": 0.0, "isotope": "87Rb", "quadrupole_coupling_size_MHz": 0.958, "highest_NQR_line_MHz": 0.479}, "Mg": {"Vzz_1e21_V_per_m2": 0.063, "asymmetry": 0.0, "isotope": "25Mg", "quadrupole_coupling_size_MHz": 0.302, "highest_NQR_line_MHz": 0.091}, "Sn": {"Vzz_1e21_V_per_m2": -0.9, "asymmetry": 0.0}, "Cl1": {"Vzz_1e21_V_per_m2": 8.16, "asymmetry": 0.02, "Vzz_axis": "towards a neighbouring Mg", "isotope": "35Cl", "quadrupole_coupling_size_MHz": 16.1, "highest_NQR_line_MHz": 8.06}, "Cl2": {"Vzz_1e21_V_per_m2": 8.19, "asymmetry": 0.04, "Vzz_axis": "along its bonds to Mg and Sn", "isotope": "35Cl", "quadrupole_coupling_size_MHz": 16.2, "highest_NQR_line_MHz": 8.09}}}, "ground_state": {"method": "r²SCAN+rVV10", "program": "dft", "energy_above_hull_meV_per_atom": 33, "magnetic_order": "none"}, "notes_on_the_results": {"notes": ["By Löwdin's projections, Cl1's p orbital along the axis of Vzz holds 1.87 electrons, and the two across it 1.96 each on average; Cl2's p orbital along the axis of Vzz holds 1.78 electrons, and the two across it 1.95 each on average. These counts move charge from anions to cations, so they compare only between sites with like neighbours, and to about 0.03 electron. In our tests an imbalance of under 0.2 electron followed the gradient poorly."]}, "run_times": {"this_property": ["r²SCAN+rVV10 single point with electric field gradients (15 atoms, 5×5×5 k-mesh): 32 s on 4 vCPUs (Intel Xeon).", "r²SCAN+rVV10 single point (15 atoms, 5×5×5 k-mesh): 37 s on 4 vCPUs (Intel Xeon).", "Together these used 4.6 vCPU-minutes."]}}